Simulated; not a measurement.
{"formula": "UPtGe", "space_group": "Imm2", "property": "altermagnetism and spin splitting", "method": {"name": "r²SCAN", "program": "dft", "known_error": "Its classing of a given order agreed with a second analysis for all 137 antiferromagnets in our tests, so it is as sure as the calculated order and structure."}, "notes": ["These values belong to the calculated collinear order, which may well not be the real one, and another order would have others.", "The values leave out spin–orbit coupling.", "The remaining notes are on the crystal's structure and ground state.", "A partly filled 5f shell has several states in r²SCAN, and a calculation can end in one that is up to 0.1 eV per atom above the lowest, with another gap and another ranking of the magnetic orders. In our tests, r²SCAN's volumes for metals with moments on uranium ran from 4% too small to 7% too large.", "The moments on uranium are the spins alone, without the orbital moment, which opposes the spin and is usually as large or larger. The real moments on uranium, and their order, may be quite different, and in many such metals they vanish.", "DFT can miss strong correlation in the 5f bands of uranium, so the real states at the Fermi level may be quite different.", "r²SCAN can give a metal moments that are too large, or that the real one lacks, and can choose the wrong order."], "structure": {"cell": {"a": 4.375, "b": 7.252, "c": 7.582}, "sites": [["U", "2a", 0, 0, 0], ["U", "2b", 0, 0.5, 0.0559], ["Pt", "4d", 0, 0.2144, 0.3599], ["Ge", "4d", 0, 0.2848, 0.6892]], "relaxed_in": "r²SCAN", "starting_structure": "a measured one from the Crystallography Open Database"}, "values": {"is_altermagnet": false, "largest_spin_moment_within_a_sphere_μB": 2.34}, "ground_state": {"method": "r²SCAN", "program": "dft", "energy_above_hull_meV_per_atom": 0, "magnetic_order": "antiferromagnetic"}, "notes_on_the_results": {"notes": ["In the calculated order, spins are parallel out to 3.65 Å, and opposed in half of the U1–U2 pairs at 4.02 Å and in all of the U1–U1 pairs at 4.38 Å. An element's sites are numbered as they come in the structure. The real crystal's pattern can be another.", "It isn't an altermagnet, since a translation takes one spin's atoms to the other's, which makes the two spins' bands the same at every k-point. None of the orders that were searched is one."]}}